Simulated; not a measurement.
{"formula": "Sc6CoCu5", "space_group": "Immm", "property": "plasma frequency and Fermi velocity", "method": {"name": "r²SCAN", "program": "The DFT code and BoltzTraP2 26.3.1", "known_error": "In our tests on 28 metals, its plasma frequencies missed the measured ones by 13% in the median and were mostly too high, most of all in the magnets Fe and FeSn, at 1.7 and 2.6 times the measured."}, "notes": ["BoltzTraP2 interpolated the bands from 8004 irreducible k-points. The sums over the Fermi surface are at 300 K, without spin–orbit coupling. The plasma frequency is Drude's, unscreened. All electrons are taken to have one mean free path λ, which isn't calculated. Correlations that make electrons heavier are left out.", "These are the figures of the magnetic order that is given, and can change much with that order.", "The remaining notes are on the crystal's structure and ground state.", "r²SCAN puts the magnetic metals Cr, Fe and Co too low in energy beside many of their compounds, so one that has been made can seem unstable, most of all where that element is among its competing phases.", "r²SCAN can give a metal moments that are too large, or that the real one lacks, and can choose the wrong order."], "structure": {"cell": {"a": 4.551, "b": 6.465, "c": 13.666}, "sites": [["Sc", "4g", 0, 0.2443, 0], ["Sc", "8l", 0, 0.2532, 0.3356], ["Co", "2b", 0, 0.5, 0.5], ["Cu", "2c", 0.5, 0.5, 0], ["Cu", "4i", 0, 0, 0.1645], ["Cu", "4j", 0.5, 0, 0.3343]], "relaxed_in": "r²SCAN", "starting_structure": "a calculated one from the Alexandria database"}, "values": {"plasma_frequency_eV": 3.1, "rms_fermi_velocity_1e5_m_per_s": 3.1, "resistivity_times_mean_free_path_1e-16_ohm_m2": 17.0, "lowest_plasma_frequency_eV": 2.76, "highest_plasma_frequency_eV": 3.34, "resistivity_times_mean_free_path_along_best_axis_1e-16_ohm_m2": 15.6, "resistivity_times_mean_free_path_along_worst_axis_1e-16_ohm_m2": 20.1}, "ground_state": {"method": "r²SCAN", "program": "dft", "energy_above_hull_meV_per_atom": 11, "magnetic_order": "antiferromagnetic"}, "notes_on_the_results": {"notes": ["The plasma frequency is 3.34 eV along b, 3.16 along a and 2.76 along c, with a root mean square of 3.10. On their own k-mesh, these sums have 0.64 states per eV and atom at the Fermi level.", "The resistivity times λ is 15.6 × 10⁻¹⁶ Ω m² along b, 16.1 along a and 20.1 along c, with a harmonic mean of 17.0."]}, "run_times": {"this_property": ["r²SCAN single point with band energies, 63 runs (24 atoms, 288 k-points, spin-polarised): from 2.1 min (bands at 58 k-points) to 4.4 min (bands at 250 k-points) on 16 vCPUs, summing to 3.3 h.", "BoltzTraP2, band interpolation and Boltzmann transport, 5 runs (24 atoms): from 5 s (22 bands, 58 irreducible k-points) to 59 s (24 bands, 2,999 irreducible k-points) on 4 vCPUs (AMD EPYC), summing to 86 s.", "BoltzTraP2, band interpolation and Boltzmann transport (24 atoms, 24 bands, 8,004 irreducible k-points): 3.1 min on 32 vCPUs (AMD EPYC).", "Together these used 55 vCPU-hours."]}}